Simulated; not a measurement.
{"formula": "Pd7Pt5", "space_group": "C2/m", "property": "relaxed structure and formation energy", "method": {"name": "r²SCAN", "program": "dft", "known_error": "On alloys and other crystals with few anions or none in our tests, it missed measured formation enthalpies by 0.05 eV per atom and volumes by 1.5% on average. Its competing phases and elements may have used any of our builds. Put on one zero, their energies agreed within 0.13 meV per atom in nine of ten, but about one magnetic run in fifty ended in another state."}, "notes": ["A learned potential took the relaxation's first steps, and DFT finished it. No distortion of lower symmetry was looked for, except any that an order of spins or orbitals brings, so the crystal may be unstable against one.", "The values with spin–orbit coupling rest on a further run, with no atom moved. All the others leave it out.", "The hull is built from a list of measured and predicted phases of these elements, in the same method. Most of those were relaxed by a learned potential and then loosely by DFT, which in a few left the potential's cell as it was.", "In our tests the cohesive energies of 22 transition metals missed by 0.4 eV per atom on average, and a compound carries its elements' errors in proportion.", "The states at the Fermi level are averaged over about 0.1 eV.", "A label such as Pd1 counts that element's sites, in the structure's order.", "The formation energy is relative to fcc Pd (ferromagnetic in r²SCAN, unlike the real metal; the moments lower that metal by about 10 meV per Pd atom) and fcc Pt."], "caution": "Some of these results are doubtful; see the notes after them.", "values": {"formation_energy_eV_per_atom": 0.019, "energy_above_hull_meV_per_atom": 56, "cohesive_energy_eV_per_atom": 4.74, "band_gap_eV": 0.0, "states_at_fermi_level_per_eV_per_atom": 1.38, "unenhanced_sommerfeld_coefficient_mJ_per_K2_per_mol_of_atoms": 3.25, "density_g_per_cm3": 15.64, "volume_Å3_per_atom": 15.22, "magnetic_order": "none", "formation_energy_with_spin_orbit_eV_per_atom": 0.018, "band_gap_with_spin_orbit_eV": 0.0, "states_at_fermi_level_with_spin_orbit_per_eV_per_atom": 1.32, "dimensions_of_bonding": 3, "is_polar": false, "nearest_neighbours_Å": {"Pt–Pt": 2.68, "Pd–Pd": 2.7, "Pd–Pt": 2.7}, "neighbours": {"Pd1": "2 Pd at 2.72 Å and 8 Pt (4 at 2.73, 2 at 2.75 and 2 at 2.77 Å)", "Pd2 and Pd3": "6 Pd at 2.70 to 2.77 Å and 4 Pt at 2.70 to 2.80 Å", "Pd4": "6 Pt at 2.71 to 2.75 Å and 4 Pd (2 at 2.73 and 2 at 2.74 Å)", "Pt1": "2 Pt at 2.68 Å and 8 Pd (4 at 2.73, 2 at 2.75 and 2 at 2.76 Å)", "Pt2": "2 Pt at 2.68 and 2.71 Å and 8 Pd at 2.70 to 2.80 Å", "Pt3": "4 Pt (3 at 2.71 and 1 at 2.79 Å) and 6 Pd at 2.71 to 2.75 Å"}, "lowest_mixture_of_other_formulas": [{"formula": "Pd5Pt3", "space_group": "R-3m", "share_of_atoms": 0.667, "formation_energy_eV_per_atom": -0.035, "structure_is_from": "Alexandria"}, {"formula": "PdPt", "space_group": "R-3m", "share_of_atoms": 0.333, "formation_energy_eV_per_atom": -0.04, "structure_is_from": "the Materials Project"}], "energy_above_that_mixture_meV_per_atom": 56}, "structure": {"cell": {"a": 8.293, "b": 4.692, "c": 9.784, "beta": 106.41}, "sites": [["Pd", "2a", 0, 0, 0], ["Pd", "4i", 0.0827, 0, 0.7497], ["Pd", "4i", 0.1666, 0, 0.4979], ["Pd", "4i", 0.414, 0, 0.7515], ["Pt", "2d", 0, 0.5, 0.5], ["Pt", "4i", 0.2559, 0, 0.2534], ["Pt", "4i", 0.3323, 0, 0.0023]], "relaxed_in": "r²SCAN", "before_relaxation": {"source": "a calculated one from the Alexandria database", "space_group": "C2/m", "cell": {"a": 8.358, "b": 4.738, "c": 9.865, "beta": 106.32}, "sites": [["Pd", "2a", 0, 0, 0], ["Pd", "4i", 0.0829, 0, 0.75], ["Pd", "4i", 0.1666, 0, 0.4989], ["Pd", "4i", 0.4148, 0, 0.7513], ["Pt", "2d", 0, 0.5, 0.5], ["Pt", "4i", 0.2549, 0, 0.2532], ["Pt", "4i", 0.3324, 0, 0.0018]]}}, "notes_on_the_results": {"notes": ["Another structure of this formula, one from Alexandria in space group Cm, lies 41 meV per atom below the crystal. That structure has a formation energy of −0.021 eV per atom and 15.1 Å³ per atom, and is listed with 12 atoms in its primitive cell. On its own mesh of k-points, that structure's gap is zero in r²SCAN.", "No lower state came from starting with parallel or opposed spins. The first, coarse run had moments, which died in the relaxation."]}, "run_times": {"relaxation_and_ground_state": ["The learned potential PET-MAD, first guess at the structure, which DFT may not use (12 atoms): 11 s on 4 vCPUs (Intel Xeon).", "r²SCAN single point, 2 runs (12 atoms): 20 s (192 k-points, light settings) and 34 s (50 k-points, spin-polarised) on 4 vCPUs (Intel Xeon).", "r²SCAN single point, 19 runs (12 atoms): from 9 s to 43 s (both of those: 192 k-points, spin-polarised, light settings) on 16 vCPUs, summing to 5.9 min.", "r²SCAN relaxation, 3 runs (12 atoms): from 30 s (540 k-points, 4 steps) to 35 s (240 k-points, spin-polarised, 5 steps) on 16 vCPUs (Intel Xeon), summing to 96 s.", "r²SCAN single point with band energies (12 atoms, 288 k-points, bands at 314 k-points): 32 s on 16 vCPUs (Intel Xeon).", "r²SCAN single point with density of states (12 atoms, 108 k-points, 864-point k-mesh for the density of states): 13 s on 16 vCPUs (AMD EPYC).", "r²SCAN+SOC single point with density of states (12 atoms, 108 k-points, 864-point k-mesh for the density of states): 65 s on 16 vCPUs (Intel Xeon).", "Together these used 2.6 vCPU-hours."]}}